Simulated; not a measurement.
{"formula": "RbTl2Cu2Br7", "space_group": "R32", "property": "band gap", "method": {"name": "HSE06, without phonons or spin–orbit coupling", "program": "The DFT code, with its own PAW data", "known_error": "In our tests on 44 magnetic insulators of 3d metals, HSE06 missed the measured gap, mostly an edge of absorption, by 0.7 eV on average, and was usually too wide."}, "notes": ["Spin–orbit coupling, which is left out, may narrow this gap.", "In our tests on 202 insulators with thallium, it took 0.15 eV off the gap in the median, and up to 1.0.", "HSE06 with spin–orbit coupling isn't set up here for magnets.", "The remaining notes are on the crystal's structure and ground state.", "r²SCAN binds monovalent Cu in halides too weakly against divalent Cu and the metal, by 0.3 to 0.5 eV for each Cu atom in our tests against measurement. So it makes the real CuCl, CuBr and CuI unstable, and halides with less Cu too stable.", "Without a U, r²SCAN+rVV10 can turn an insulating oxide or halide with moments into a metal.", "r²SCAN+rVV10 can give a metal moments that are too large, or that the real one lacks, and can choose the wrong order."], "caution": "The crystal's structure or ground state is in some doubt; see the notes after the results.", "values": {"band_gap_eV": 1.35, "gap_type": null, "least_direct_gap_eV": null, "band_gap_with_spin_orbit_eV": null, "sizes_of_the_largest_moments_within_atomic_spheres_μB": {"Cu": 0.64}}, "structure": {"cell": {"a": 6.73, "c": 31.727}, "sites": [["Rb", "3a", 0, 0, 0], ["Tl", "6c", 0, 0, 0.1808], ["Cu", "6c", 0, 0, 0.4231], ["Br", "3b", 0, 0, 0.5], ["Br", "18f", -0.0164, 0.3252, 0.0796]], "relaxed_in": "r²SCAN+rVV10", "starting_structure": "a calculated one from the Alexandria database"}, "ground_state": {"method": "r²SCAN+rVV10", "program": "dft", "energy_above_hull_meV_per_atom": 131, "band_gap_eV": 0.0, "band_gap_with_spin_orbit_eV": 0.0, "magnetic_order": "ferromagnetic", "kind_of_order_is_decided_in_this_method": false}, "notes_on_the_results": {"notes": ["By itself the majority spin has a gap of 3.79 eV, and the minority spin one of 1.35.", "The band edges were sought over the whole zone, but the least direct gap wasn't.", "HSE06's state is the lowest that the DFT code found in a search among other orbitals, spin states and valences, in the ground state's cell and magnetic order.", "It lies 36 meV per atom below the state that HSE06 reaches without a search, which has no gap.", "Its electrons have less symmetry than the structure, which wasn't relaxed in that state.", "A distortion would probably widen the gap.", "The search can miss a lower state, and doesn't try orders of the charges or orbitals that need a larger cell.", "The gap is from a k-mesh of 32 points, and changes by under 1% on one of 108.", "The structure was relaxed as a metal's, since r²SCAN+rVV10 leaves it no gap.", "The remaining notes are on the crystal's structure and ground state.", "The crystal's relaxation moved far from the starting structure.", "The magnetic order is undecided, since the lowest states are too close to rank with confidence."]}, "run_times": {"this_property": ["HSE06 single point (12 atoms, 32 k-points, spin-polarised): 21 s on 16 vCPUs (Intel Xeon).", "HSE06 search for a lower state of the electrons (12 atoms, 32 k-points, spin-polarised): 19 min on 16 vCPUs (Intel Xeon).", "HSE06 single point with a search for the band edges (12 atoms, 32 k-points, spin-polarised): 36 s on 16 vCPUs (Intel Xeon).", "HSE06 single point with a search for the band edges, on a denser k-mesh (12 atoms, 108 k-points, spin-polarised): 3.6 min on 16 vCPUs (Intel Xeon).", "Together these used 6.3 vCPU-hours."]}}